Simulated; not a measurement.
{"formula": "AgAlTeSe", "space_group": "I2_12_12_1", "property": "point defect", "of": {"defect": "Te on Se's site"}, "method": {"name": "r²SCAN+rVV10 supercell at one k-point, searched from several starting structures in PBEsol, corrected for its size, and set against HSE06's band edges", "program": "VASP 6.6.1, with our DFT code for the band edges and the permittivity, and pydefect 0.10.1 for the correction"}, "notes": ["Charges from +2 to −2 were calculated, in a supercell of 48 atoms whose images lie 11.4 Å apart. There, at one mean-value k-point, away from Γ, VASP relaxed 13 defect structures with PBEsol, and then, with r²SCAN+rVV10, the best at each charge that the defect held. A relaxation stops, often at its first step in the second functional, once it is predicted to gain under 4 meV more in the first or 8 meV in the second, and that gain is counted. One that runs out of steps may have up to 50 meV left. The size correction (after Kumagai and Oba) uses a static permittivity of 8.8 to 9.2 by axis.", "The remaining notes are on the crystal's structure and ground state.", "r²SCAN+rVV10 puts Cu's and Ag's filled d levels too high, so such a compound's gap is typically 0.6 to 1.1 eV too narrow, and can close.", "With spin–orbit coupling a gap in r²SCAN+rVV10 is usually too narrow, so it needn't be nearer the real one than the gap without."], "caution": "Some of these results are doubtful; see the notes after them.", "values": {"host_band_gap_eV": 2.07, "stable_charges": [0], "transition_levels": [], "formation_energy_with_fermi_level_at_valence_band_top_eV": {"+1": 0.06, "0": -0.05}, "formation_energy_with_fermi_level_in_mid_gap_eV": -0.05, "growth_for_these_energies": {"favours_the_defect": "most", "chemical_potentials_from_elements_at_0_K_eV": {"Te": 0.0, "Se": -0.68}, "in_equilibrium_with": ["the phases into which the crystal would decompose, in its place", "solid AgAlTe₂ from the Materials Project", "solid Ag₂Te from our own calculations", "solid Al₂Se₃ (structure by analogy)"]}}, "structure": {"cell": {"a": 6.078, "b": 6.281, "c": 11.382}, "sites": [["Ag", "4c", 0, 0.25, 0.1107], ["Al", "4c", 0, 0.25, 0.6164], ["Te", "4a", 0.7328, 0, 0.25], ["Se", "4b", 0.25, 0.9593, 0]], "relaxed_in": "r²SCAN+rVV10", "starting_structure": "a calculated one, made by putting other elements into a structure from the Materials Project or the Crystallography Open Database and relaxing it with the learned potential PET-OMat"}, "ground_state": {"method": "r²SCAN+rVV10", "program": "our DFT code", "energy_above_hull_meV_per_atom": 27, "magnetic_order": "none"}, "notes_on_the_results": {"notes": ["Aligned by the mean electrostatic potential, HSE06's valence-band top lies 0.36 eV below r²SCAN+rVV10's, and its conduction-band bottom 0.14 eV above r²SCAN+rVV10's, whose gap is 1.57 eV with the supercell's settings. These values leave out spin–orbit coupling, which narrows the ground state's gap by 0.14 eV. Unless it is said below, a deep level stays put while those edges move, so its depth changes by that edge's shift.", "The defect is neutral at every Fermi level, with no level in the gap. No positive state was found to be stable in the gap (though the crossing (+1/0) lies only 0.12 eV inside the valence band).", "At a charge of 0, it has 2 Al at 2.59 Å and 2 Ag at 2.77 Å, where Se had 2 Al at 2.41 Å and 2 Ag at 2.69 Å.", "These energies put the crystal 27 meV per atom above its competing phases of other formulas, which is within the functional's error, so it is taken as level with them, which narrows the chemical potentials' range or fixes them.", "When neutral it costs about nothing, so it mixes freely with the host.", "At a charge of +1, where it isn't stable, the last carriers may be the band's own, which only so small a cell holds near the defect. An electron that might trap itself beside it wasn't sought. Only the nearest neighbours are listed, so longer bonds may be left out."], "on_the_method": {"known_error": "This sort of defect wasn't checked systematically, but donors' levels deeper than 0.1 eV were 0.4 eV from measured ones on average, and anion vacancies' 0.6 eV; formation energies were 0.5 eV off for Schottky and Frenkel pairs, nearly all in halides, and a like calculation of neutral oxygen vacancies was 0.8 eV off."}}, "run_times": {"this_property": ["Our DFT code, r²SCAN single point, 2 runs (8 atoms): 12 s (48 k-points) and 19 s (180 k-points) on 4 vCPUs (AMD EPYC).", "Our DFT code, r²SCAN single point with band energies, 2 runs (8 atoms, 48 k-points): 9 s (bands at 4 k-points) and 21 s (bands at 76 k-points) on 4 vCPUs (AMD EPYC).", "Our DFT code, HSE06 single point with band energies (8 atoms, 48 k-points, bands at 2 k-points): 57 s on 16 vCPUs (AMD EPYC).", "Our DFT code, r²SCAN single point with band energies (8 atoms, 5×5×5 k-mesh, bands at 4 k-points): 12 s on 4 vCPUs (AMD EPYC).", "Our DFT code, r²SCAN DFPT Γ-point phonons, permittivity and Born charges with their ground state (8 atoms, 72 k-points, 6×6×6 k-mesh for the density and further k-points of its own for the field's response): 56 s on 16 vCPUs (AMD EPYC).", "pydefect, finite-size charge corrections, 12 runs: 2 to 3 s each on 4 vCPUs (Intel Xeon), summing to 27 s.", "Its runs, timed or not, include those on the perfect crystal, and any on an element, but not those behind its hull of competing phases."]}}